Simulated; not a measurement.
{"formula": "CuCdVO4", "space_group": "Cmcm", "property": "large polarons", "method": {"name": "r²SCAN, by Fröhlich's model and Feynman's solution of it, from the band masses, the Born charges and the vibrations at Γ", "program": "dft", "known_error": "In our tests on six simple semiconductors and halides, the electrons' coupling lay within 20% of the value that follows from measurements in five (listed by Devreese, arXiv:cond-mat/0004497) and was half of it in CuCl (whose measured phonon we took from memory), and holes, edges of d or f bands and compounds of Pb, Bi or Po weren't tested."}, "notes": ["Masses are in electron masses, at the polar phonons' energy from each band edge, and α is the Fröhlich coupling. The model leaves out short-range forces, which can trap a carrier whatever its α.", "Here k is in the reciprocal vectors of the cell that is given.", "The remaining notes are on the crystal's structure and ground state.", "r²SCAN binds monovalent Cu in oxides too weakly against divalent Cu and the metal, by about 0.1 eV for each Cu atom in our test against measurement. So it makes Cu₂O unstable against CuO and Cu, though the real one is stable.", "r²SCAN puts Cu's and Ag's filled d levels too high, so such a compound's gap is typically 0.8 to 1.5 eV too narrow, and can close."], "caution": "Some of these results are doubtful; see the notes after them.", "values": {"electron_frohlich_coupling": null, "electron_polaron_binding_meV": null, "electron_polaron_mass_m_e": null, "hole_frohlich_coupling": 2.8, "hole_polaron_binding_meV": 115, "hole_polaron_mass_m_e": 3.2, "mean_longitudinal_polar_phonon_meV": 39}, "structure": {"cell": {"a": 5.982, "b": 8.996, "c": 6.492}, "sites": [["Cu", "4c", 0, 0.3075, 0.25], ["Cd", "4a", 0, 0, 0], ["V", "4c", 0, 0.6344, 0.25], ["O", "8f", 0, 0.2585, 0.5323], ["O", "8g", 0.2333, 0.5174, 0.25]], "relaxed_in": "r²SCAN", "starting_structure": "a measured one from the Crystallography Open Database"}, "ground_state": {"method": "r²SCAN", "program": "dft", "energy_above_hull_meV_per_atom": 27, "magnetic_order": "none"}, "notes_on_the_results": {"notes": ["ε∞ is 5.83 and ε₀ is 13.3, and 1/ε∞ − 1/ε₀, as a mean over directions, is 0.0987. The longitudinal polar modes that screen most lie between 12 and 107 meV. One mean stands for them only roughly.", "Electrons, at Γ: the conductivity mass is 5.2, and α uses ⟨√m⟩² = 6.5. Summed over the polar modes, α is 5.36, and with a mean phonon of 39 meV the length √(ħ/2mω) is 3.8 Å. The polaron is bound by 229 meV, and its mass is 39. With the band's anisotropy, the coupling is taken to add to the polaron's mass as α = 6.13 would in a round band. By direction and band, the masses run from about 3.1 to 23 or more, so one mass stands for them only roughly. The polaron's mass is unsure, since at so strong a coupling it rises steeply with any error in α, and the carrier may trap itself. None of these numbers for the electrons counts as a value, since in r²SCAN another valley at the zone-boundary point k = (0, 1, 0), or a flat stretch of the band, lies within 0.05 eV of their edge, and the model leaves that out.", "Holes, at a point near k = (0, 1, 0.3): the conductivity mass is 1.8, and α uses ⟨√m⟩² = 1.9. Summed over the polar modes, α is 2.80, and with a mean phonon of 40 meV the length √(ħ/2mω) is 7.2 Å. The polaron is bound by 115 meV, and its mass is 3.2.", "With so narrow a calculated gap, ε∞ and a light band's mass can be far off, and the polarons' values with them."]}, "run_times": {"this_property": ["r²SCAN DFPT Γ-point phonons, permittivity and Born charges with their ground state (14 atoms, 144 k-points, further k-points of its own for the field's response): 5.1 min on 4 vCPUs (Intel Xeon Platinum 8488C).", "r²SCAN single point with band energies, 4 runs (14 atoms, 48 k-points): from 6 s (bands at 4 k-points) to 14 s (bands at 56 k-points) on 4 vCPUs (Intel Xeon), summing to 34 s.", "r²SCAN single point with band energies (14 atoms, 48 k-points, bands at 105 k-points): 5 s on 16 vCPUs (AMD EPYC).", "Together these used 24 vCPU-minutes."]}}